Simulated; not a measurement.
{"formula": "C7H13Cl2Mo2NO6", "space_group": "P-1", "property": "relaxed structure and formation energy", "method": {"name": "r²SCAN+rVV10", "program": "dft", "known_error": "On molecular and organic crystals with hydrogen in our tests, none with a Hubbard U, it put 14 formation energies 0.1 eV per atom below their measured enthalpies, and made volumes 5% too small, on average. Its competing phases and elements may have used any of our builds. Put on one zero, their energies agreed within 0.13 meV per atom in nine of ten, but about one magnetic run in fifty ended in another state."}, "notes": ["The hull is built from a list of measured and predicted phases of these elements, in the same method. Most of those were relaxed by a learned potential and then loosely by DFT, which in a few left the potential's cell as it was.", "In our tests the cohesive energies of 22 transition metals missed by 0.4 eV per atom on average, and a compound carries its elements' errors in proportion.", "The formation energy leaves out zero-point energy, which matters with so much hydrogen, and in our tests those of compounds rich in N–H bonds lay 0.06 to 0.19 eV per atom below their measured enthalpies.", "The cohesive energy is relative to free atoms, and not to free molecules.", "An organic compound can lie far above the hull and still keep, since its bonds change only over high barriers.", "The groups are judged by their atoms' distances, and leave out bonds to metals.", "A label such as H1 counts that element's sites, in the structure's order.", "Our list of phases has no other structure of this formula, so none was compared.", "In a crystal of molecules, the gap in r²SCAN+rVV10 was typically 35 to 45% narrower than by G₀W₀ in our tests."], "structure": {"cell": {"a": 8.961, "b": 9.145, "c": 9.57, "alpha": 109.35, "beta": 111.19, "gamma": 97.86}, "sites": [["N", "2i", 0.1176, 0.368, 0.3565], ["H", "2i", 0.0398, 0.5388, 0.7833], ["H", "2i", 0.0396, 0.3509, 0.4109], ["H", "2i", 0.1172, 0.1062, 0.9804], ["H", "2i", 0.132, 0.9047, 0.9265], ["H", "2i", 0.157, 0.5156, 0.0933], ["H", "2i", 0.274, 0.2703, 0.4921], ["H", "2i", 0.3114, 0.067, 0.9974], ["H", "2i", 0.309, 0.7669, 0.0709], ["H", "2i", 0.3489, 0.9613, 0.2253], ["H", "2i", 0.4227, 0.4395, 0.1783], ["H", "2i", 0.4047, 0.1825, 0.8362], ["H", "2i", 0.4096, 0.8072, 0.2857], ["H", "2i", 0.4817, 0.3101, 0.3764], ["Mo", "2i", 0.0148, 0.1575, 0.6656], ["Mo", "2i", 0.2378, 0.8828, 0.5971], ["C", "2i", 0.0783, 0.4337, 0.2467], ["C", "2i", 0.1754, 0.0216, 0.9252], ["C", "2i", 0.1877, 0.4618, 0.1811], ["C", "2i", 0.2578, 0.3236, 0.404], ["C", "2i", 0.3352, 0.419, 0.2287], ["C", "2i", 0.3694, 0.3471, 0.3396], ["C", "2i", 0.3949, 0.8568, 0.1941], ["O", "2i", 0.0295, 0.7111, 0.4592], ["O", "2i", 0.0589, 0.7856, 0.1926], ["O", "2i", 0.1307, 0.002, 0.7599], ["O", "2i", 0.1512, 0.0426, 0.5189], ["O", "2i", 0.3776, 0.84, 0.5219], ["O", "2i", 0.4466, 0.0883, 0.806], ["Cl", "2i", 0.2882, 0.3637, 0.8332], ["Cl", "2i", 0.2981, 0.7254, 0.759]], "relaxed_in": "r²SCAN+rVV10", "before_relaxation": {"source": "a measured one from the Crystallography Open Database", "space_group": "P-1", "cell": {"a": 9.05, "b": 9.267, "c": 9.71, "alpha": 109.4, "beta": 110.84, "gamma": 98.08}, "sites": [["N", "2i", 0.1237, 0.3656, 0.3647], ["H", "2i", 0.0167, 0.5425, 0.7701], ["H", "2i", 0.059, 0.352, 0.4091], ["H", "2i", 0.1182, 0.0964, 0.9664], ["H", "2i", 0.1336, 0.922, 0.9208], ["H", "2i", 0.1626, 0.5071, 0.118], ["H", "2i", 0.2842, 0.2736, 0.4793], ["H", "2i", 0.2887, 0.0664, 0.9829], ["H", "2i", 0.3228, 0.775, 0.0884], ["H", "2i", 0.3526, 0.9456, 0.2168], ["H", "2i", 0.4028, 0.431, 0.1843], ["H", "2i", 0.4069, 0.1678, 0.8229], ["H", "2i", 0.4072, 0.8139, 0.2735], ["H", "2i", 0.4641, 0.3119, 0.3659], ["Mo", "2i", 0.0154, 0.1557, 0.6624], ["Mo", "2i", 0.2371, 0.8869, 0.5986], ["C", "2i", 0.082, 0.431, 0.258], ["C", "2i", 0.171, 0.024, 0.9203], ["C", "2i", 0.1877, 0.4588, 0.19], ["C", "2i", 0.2612, 0.3203, 0.4058], ["C", "2i", 0.3312, 0.4139, 0.2301], ["C", "2i", 0.3683, 0.3433, 0.3388], ["C", "2i", 0.3964, 0.8564, 0.1939], ["O", "2i", 0.0315, 0.716, 0.462], ["O", "2i", 0.0608, 0.7884, 0.2003], ["O", "2i", 0.1298, 0.0047, 0.7568], ["O", "2i", 0.1502, 0.043, 0.518], ["O", "2i", 0.3729, 0.8435, 0.5215], ["O", "2i", 0.4435, 0.0913, 0.8017], ["Cl", "2i", 0.2822, 0.3638, 0.8285], ["Cl", "2i", 0.2987, 0.7324, 0.758]]}}, "values": {"formation_energy_eV_per_atom": -0.698, "energy_above_hull_meV_per_atom": 160, "cohesive_energy_eV_per_atom": 4.6, "band_gap_eV": 2.32, "gap_is_direct": false, "least_direct_gap_eV": 2.34, "density_g_per_cm3": 2.36, "volume_Å3_per_atom": 10.64, "magnetic_order": "none", "covalent_groups_of_non_metals_per_formula_unit": {"C5H6N": 1, "CH3O": 1, "CH4O": 1}, "dimensions_of_bonding": 0, "is_polar": false, "nearest_neighbours_Å": {"H–O": 0.98, "N–H": 1.03, "H–C": 1.08, "C–O": 1.42, "Mo–O": 1.68, "H–Cl": 2.08, "Mo–Cl": 2.42}, "neighbours": {"N": "1 H at 1.03 Å and 2 C at 1.34 Å (C–N–C 123°)", "H1, H3, H4, H5, H6, H7, H8, H9, H10, H12 and H13": "1 C at 1.08 to 1.09 Å", "H2": "1 N at 1.03 Å, facing 1 O at 1.78 Å (N–H···O 157°)", "H11": "1 O at 0.98 Å, facing 1 Cl at 2.08 Å (O–H···Cl 165°)", "Mo1 and Mo2": "5 O (1 at 1.68 to 1.69 and 4 at 1.93 to 2.28 Å), 1 Cl at 2.42 to 2.45 Å and 1 Mo at 2.57 Å [MoO₅Cl octahedron, uneven bonds, angles 70 to 109°]", "C1 and C4": "1 H at 1.08 Å, 1 N at 1.34 Å and 1 C at 1.38 Å (N–C–C 119°)", "C2 and C7": "3 H at 1.09 Å and 1 O at 1.42 to 1.44 Å", "C3, C5 and C6": "1 H at 1.08 Å and 2 C at 1.38 to 1.39 Å (C–C–C 119 to 120°)", "O1": "1 H at 1.78 Å (bonded to another atom) and 2 Mo at 1.93 and 1.94 Å (Mo–O–Mo 83°)", "O2 and O5": "1 Mo at 1.68 to 1.69 Å", "O3": "1 C at 1.42 Å and 2 Mo at 2.12 and 2.19 Å", "O4": "3 Mo (1 at 1.97, 1 at 1.98 and 1 at 2.28 Å, the nearest two 81° apart)", "O6": "1 H at 0.98 Å, 1 C at 1.44 Å and 1 Mo at 2.21 Å (C–O–Mo 123°)", "Cl1": "1 H at 2.08 Å (bonded to another atom) and 1 Mo at 2.45 Å", "Cl2": "1 Mo at 2.42 Å"}, "lowest_mixture_of_other_formulas": [{"formula": "(H3O)Cl·2H2O", "space_group": "Cc", "share_of_atoms": 0.254, "formation_energy_eV_per_atom": -1.036, "structure_is_from": "the Materials Project"}, {"formula": "C", "share_of_atoms": 0.194}, {"formula": "MoO2", "space_group": "P2_1/c", "share_of_atoms": 0.187, "formation_energy_eV_per_atom": -2.156, "structure_is_from": "the Materials Project"}, {"formula": "NH4Cl", "space_group": "P-43m", "share_of_atoms": 0.166, "formation_energy_eV_per_atom": -0.706, "structure_is_from": "the Materials Project"}, {"formula": "CH4", "space_group": "I-43m", "share_of_atoms": 0.161, "formation_energy_eV_per_atom": -0.258, "structure_is_from": "the Materials Project"}, {"formula": "(NH4)2MoCl6", "space_group": "I4/mmm", "share_of_atoms": 0.039, "formation_energy_eV_per_atom": -0.875, "structure_is_by_analogy": true}], "energy_above_that_mixture_meV_per_atom": 160}, "measured": ["Measured at 150 K: a = 9.050 Å, b = 9.267 Å, c = 9.710 Å, α = 109.40°, β = 110.84° and γ = 98.08° (J. Chem. Soc., Dalton Trans., 2002; COD 7011276). The relaxed volume is 3.8% smaller. In the measured cell, the relaxed fractional coordinates put every atom but H within 0.12 Å of its measured place, and every H within 0.27 Å. A measured place of H is often rough, above all where it was found with X-rays, which hardly see H and put it too near the atom that it is bonded to."], "notes_on_the_results": {"notes": ["DFT reaches this structure both by itself and after a learned potential has taken the relaxation's first steps. No distortion of lower symmetry was looked for, except any that an order of spins or orbitals brings, so the crystal may be unstable against one.", "Through its 5 O and 1 Cl, Mo1 shares edges with 3 Mo. Through its 5 O and 1 Cl, Mo2 shares edges with 2 Mo. That count leaves out N and C.", "The strongest bonds, judged by their lengths, form separate Mo₄H₁₄C₄O₁₂Cl₄ and C₅H₆N groups, and the shortest contact between those is H–O at 1.78 Å. Between atoms other than H it is N–O at 2.76 Å.", "The formation energy is relative to N₂ molecules, H₂ molecules, bcc Mo, graphite, O₂ molecules and Cl₂ molecules.", "No moments survive from a start with parallel spins.", "The band gap is indirect, from Γ to the zone-boundary point k = (0, 0.5, −0.5). The least direct gap lies at the zone-boundary point k = (0, 0.5, −0.5). Here k is in the reciprocal axes of the conventional cell."]}, "run_times": {"relaxation_and_ground_state": ["The learned potential PET-MAD, first guess at the structure, which DFT may not use (62 atoms): 59 s on 4 vCPUs (AMD EPYC).", "r²SCAN+rVV10 single point, 2 runs (62 atoms, spin-polarised): 12 s (18 k-points) and 30 s (3×3×3 k-mesh) on 16 vCPUs.", "r²SCAN+rVV10 relaxation, 4 runs (62 atoms): from 22 s (3×3×3 k-mesh, 2 steps) to 49 s (64 k-points, 2 steps) on 16 vCPUs, summing to 2.6 min.", "r²SCAN+rVV10 single point with band energies, 2 runs (62 atoms, 3×3×3 k-mesh): 18 s (bands at 76 k-points) and 23 s (bands at 14 k-points) on 16 vCPUs.", "Together these used 68 vCPU-minutes."]}}